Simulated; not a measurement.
{"formula": "SiO2", "space_group": "C222_1", "property": "effective masses", "method": {"name": "r²SCAN without spin–orbit coupling or phonons, as the bare bands' conductivity masses, averaged over each edge's carriers at 300 K", "program": "The DFT code and BoltzTraP2 26.3.1", "known_error": "In our tests against HSE06 with spin–orbit coupling, r²SCAN's mean masses were 8% off for the electrons of 12 semiconductors and 13% off for the holes of nine, which were mostly too light."}, "notes": ["A carrier's mass is the harmonic mean over directions.", "The distance to the next band is the least at one k-point, among the states within 0.1 eV of the edge.", "Values are capped at 50 mₑ. A heavier mass is only rough, and the interpolation's noise can make it far too light.", "Coordinates of k are in the reciprocal axes of the conventional cell.", "The remaining notes are on the crystal's structure and ground state.", "A crystal with this formula and space group has been made, but this one began from another, predicted structure, and needn't have the same arrangement of atoms.", "The gap in r²SCAN is typically 20 to 30% too narrow, by our tests."], "caution": "The crystal's structure or ground state is in some doubt; see the notes after the results.", "structure": {"cell": {"a": 4.934, "b": 8.811, "c": 8.219}, "sites": [["Si", "8c", 0.0892, 0.1639, 0.0629], ["O", "4a", 0.1905, 0, 0], ["O", "4b", 0, 0.1541, 0.25], ["O", "8c", 0.1635, 0.2174, 0.5478]], "relaxed_in": "r²SCAN", "starting_structure": "a calculated one from the Alexandria database"}, "values": {"electron_mass_mₑ": 0.56, "electron_density_of_states_mass_mₑ": 0.55, "effective_density_of_conduction_states_at_300_K_per_cm3": 1e+19, "conduction_bottom_at": "Γ", "distance_to_the_next_conduction_band_eV": 2.04, "hole_mass_mₑ": 2.8, "hole_masses_by_direction_mₑ": {"along c": 1.4, "along a": 2.9, "along b": "over 50"}, "hole_density_of_states_mass_mₑ": 6.4, "effective_density_of_valence_states_at_300_K_per_cm3": 4e+20, "valence_top_at": "zone-boundary point k = (0, 1, 0)", "distance_to_the_next_valence_band_eV": 0.05}, "measured": ["Measured on SiO2 (amorphous): electron mass 0.5 m_e (film, tunnelling effective mass, thermally grown thin oxide, Fowler-Nordheim tunnelling)."], "ground_state": {"method": "r²SCAN", "program": "dft", "energy_above_hull_meV_per_atom": 9, "magnetic_order": "none"}, "notes_on_the_results": {"notes": ["The valence band comes within 0.02 eV of its top at Γ too.", "Holes, whose edge lies at the zone-boundary point k = (0, 1, 0): 1.36 mₑ along c, 2.86 along a and 360 along b, with a harmonic mean of 2.76. Their band comes within 0.02 eV of that edge at Γ, where the gap counts as direct. Their density-of-states mass, with all bands and valleys, is 6.38 mₑ. At the edge's own wavevector, the next band lies 0.57 eV lower. Among the states within 0.1 eV of the edge, that vertical distance falls to about 0.05 eV.", "The remaining notes are on the crystal's structure and ground state.", "The crystal lies 9 meV per atom above another structure of this formula, a measured one (COD 9005017) in space group P3_221."]}, "run_times": {"this_property": ["r²SCAN single point with band energies (12 atoms, 48 k-points, bands at 65 k-points): 25 s on 4 vCPUs (Intel Xeon).", "r²SCAN single point with band energies, 4 runs (12 atoms, 48 k-points): from 12 s to 16 s (both of those: bands at 320 k-points) on 16 vCPUs (Intel Xeon), summing to 56 s.", "BoltzTraP2, band interpolation and Boltzmann transport (12 atoms, 5 bands, 564 irreducible k-points): 6 s on 4 vCPUs (Intel Xeon).", "Together these used 17 vCPU-minutes."]}}